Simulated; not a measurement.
{"formula": "CuMnV4O12", "space_group": "C2", "property": "band gap", "method": {"name": "HSE06, without phonons or spin–orbit coupling", "program": "dft", "known_error": "In our tests on 44 magnetic insulators of 3d metals, HSE06 missed the measured gap, mostly an edge of absorption, by 0.7 eV on average, and was usually too wide."}, "notes": ["The least direct gap is taken within one spin.", "HSE06's band edges were sought on its k-mesh, at points where the ground state's bands lie at or near their edges, and where its own levels pointed to a narrower gap. So a place that symmetry doesn't fix is usually taken from those bands, and is only rough.", "HSE06 can hold up moments and open a false gap in a compound that is really a metal, as many with one d electron or a mixed valence are.", "Coordinates of k are in the reciprocal axes of the conventional cell.", "The remaining notes are on the crystal's structure and ground state.", "r²SCAN binds monovalent Cu in oxides too weakly against divalent Cu and the metal, by about 0.1 eV for each Cu atom in our test against measurement. So it makes Cu₂O unstable against CuO and Cu, though the real one is stable.", "r²SCAN+U can choose the wrong magnetic order, or give one to a crystal that really has none."], "structure": {"cell": {"a": 9.857, "b": 8.876, "c": 5.859, "beta": 109.14}, "sites": [["Cu", "2a", 0, 0.0024, 0], ["Mn", "2b", 0, 0.1705, 0.5], ["V", "4c", 0.1993, 0.4996, 0.4862], ["V", "4c", 0.2018, 0.6797, 0.9875], ["O", "4c", 0.1159, 0.1645, 0.9075], ["O", "4c", 0.1223, 0.0047, 0.4105], ["O", "4c", 0.1385, 0.581, 0.1923], ["O", "4c", 0.1376, 0.5987, 0.698], ["O", "4c", 0.1474, 0.3224, 0.4704], ["O", "4c", 0.1449, 0.8562, 0.9776]], "relaxed_in": "r²SCAN+U (U = 1.7 eV on Mn and 1 eV on V)", "starting_structure": "a calculated one from the Alexandria database"}, "values": {"band_gap_eV": 1.8, "gap_type": "indirect", "valence_top_at": "near k = (0, 0.33, 0.5)", "conduction_bottom_at": "near k = (0.54, 0, 0.19)", "least_direct_gap_eV": 1.88, "least_direct_gap_at": "near k = (0.39, 0, 0.25)", "sizes_of_the_largest_moments_within_atomic_spheres_μB": {"Mn": 4.04, "Cu": 0.79, "V": 0.11}}, "ground_state": {"method": "r²SCAN+U", "program": "dft", "energy_above_hull_meV_per_atom": 14, "band_gap_eV": 0.24, "magnetic_order": "ferrimagnetic"}, "notes_on_the_results": {"notes": ["Both edges belong to the majority spin."]}, "run_times": {"this_property": ["HSE06 single point with band energies, 3 runs (18 atoms, 36 k-points, spin-polarised): from 84 s (bands at 6 k-points) to 1.9 min (bands at 15 k-points) on 16 vCPUs (AMD EPYC), summing to 5.1 min."]}}